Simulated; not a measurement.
{"formula": "CsPaB2O6", "space_group": "Pmn2_1", "property": "relaxed structure and formation energy", "method": {"name": "r²SCAN", "program": "dft", "known_error": "On compounds of Pa to Cm in our tests, with or without rVV10, it missed over 50 measured formation enthalpies by 0.07 to 0.08 eV per atom and 147 volumes by 2.2% on average. Its competing phases and elements may have used any of our builds. Put on one zero, their energies agreed within 0.13 meV per atom in nine of ten, but about one magnetic run in fifty ended in another state."}, "notes": ["The values with spin–orbit coupling rest on a further run, with no atom moved. All the others leave it out. With Pa to Cm we haven't tested the coupling's effect on the formation energy against measurement, and it can differ much between functionals and between programs.", "The hull is built from a list of measured and predicted phases of these elements, in the same method. Most of those were relaxed by a learned potential and then loosely by DFT, which in a few left the potential's cell as it was.", "In our tests the cohesive energies of Th to Cm missed by up to 1 eV per atom.", "A label such as O1 counts that element's sites, in the structure's order.", "Our list of phases has no other structure of this formula, so none was compared.", "Few compounds of Pa have been made, so a missing competing phase is likelier than usual.", "Protactinium has no stable isotope, so this crystal is radioactive.", "Where empty 5f levels set the gap, that in r²SCAN can be far narrower than a hybrid functional's, and we haven't tested it against measurement.", "With spin–orbit coupling a gap in r²SCAN is usually too narrow, so it needn't be nearer the real one than the gap without."], "structure": {"cell": {"a": 7.822, "b": 4.22, "c": 10.405}, "sites": [["Cs", "2a", 0, 0.0516, 0], ["Pa", "2a", 0, 0.3958, 0.3996], ["B", "4b", 0.1613, 0.5174, 0.6847], ["O", "2a", 0, 0.5377, 0.7426], ["O", "2a", 0, 0.8953, 0.3993], ["O", "4b", 0.1834, 0.4125, 0.5622], ["O", "4b", 0.2041, 0.3875, 0.2574]], "relaxed_in": "r²SCAN", "before_relaxation": {"source": "a guess, made by putting other elements into another crystal's structure, and relaxing or resizing it with learned potentials", "space_group": "Pmn2_1", "cell": {"a": 7.883, "b": 4.226, "c": 10.526}, "sites": [["Cs", "2a", 0, 0.0279, 0], ["Pa", "2a", 0, 0.4405, 0.3954], ["B", "4b", 0.16, 0.5098, 0.682], ["O", "2a", 0, 0.522, 0.7397], ["O", "2a", 0, 0.9404, 0.3928], ["O", "4b", 0.1811, 0.4483, 0.5561], ["O", "4b", 0.2051, 0.4345, 0.2584]]}}, "values": {"formation_energy_eV_per_atom": -2.998, "energy_above_hull_meV_per_atom": 7, "cohesive_energy_eV_per_atom": 6.65, "band_gap_eV": 3.63, "gap_is_direct": false, "least_direct_gap_eV": 3.74, "density_g_per_cm3": 4.66, "volume_Å3_per_atom": 17.17, "magnetic_order": "none", "formation_energy_with_spin_orbit_eV_per_atom": -3.01, "band_gap_with_spin_orbit_eV": 3.26, "least_direct_gap_with_spin_orbit_eV": 3.43, "dimensions_of_bonding": 3, "is_polar": true, "nearest_neighbours_Å": {"B–O": 1.36, "Pa–O": 2.11, "Cs–O": 3.22}, "neighbours": {"Cs": "8 O at 3.22 to 3.45 Å [2 more O at 3.89 Å]", "Pa": "6 O (2 at 2.11, 2 at 2.18 and 2 at 2.22 Å) [PaO₆ octahedron, angles 81 to 94°]", "B": "3 O (2 at 1.36 and 1 at 1.40 Å)", "O1": "2 B at 1.40 Å (129° apart) and 2 Cs at 3.37 and 3.45 Å", "O2": "2 Pa at 2.11 Å (180° apart)", "O3": "1 B at 1.36 Å, 1 Pa at 2.22 Å and 2 Cs at 3.22 and 3.42 Å", "O4": "1 B at 1.36 Å, 1 Pa at 2.18 Å and 1 Cs at 3.43 Å"}, "shortest_distances_of_other_pairs_Å": {"Cs–B": 3.74}, "lowest_mixture_of_other_formulas": [{"formula": "Cs2B4O7", "space_group": "P-1", "share_of_atoms": 0.65, "formation_energy_eV_per_atom": -2.551, "structure_is_by_analogy": true}, {"formula": "Pa2O5", "space_group": "R-3m", "share_of_atoms": 0.35, "formation_energy_eV_per_atom": -3.848, "structure_is_from": "our own calculations"}], "energy_above_that_mixture_meV_per_atom": 7}, "notes_on_the_results": {"notes": ["DFT reaches this structure both by itself and after a learned potential has taken the relaxation's first steps. No distortion of lower symmetry was looked for, except any that an order of spins or orbitals brings, so the crystal may be unstable against one.", "Through its 6 O, Pa shares corners with 2 Pa (Pa–O–Pa 180°) and 4 B. Through its 3 O, B shares corners with 2 Pa and 1 B (B–O–B 129°). That count leaves out Cs.", "The formation energy is relative to bcc Cs, tetragonal Pa, α-rhombohedral B and O₂ molecules.", "No moments survive from a start with parallel spins.", "The band gap is indirect, from Γ to the zone-boundary point k = (0, 0.5, 0). The least direct gap lies at Γ. Here k is in the reciprocal axes of the conventional cell."]}, "run_times": {"relaxation_and_ground_state": ["The learned potential PET-MAD, first guess at the structure, which DFT may not use (20 atoms): 15 s on 4 vCPUs (Intel Xeon).", "r²SCAN single point, 4 runs (20 atoms): from 14 s (24 k-points) to 58 s (36 k-points, spin-polarised) on 4 vCPUs (Intel Xeon), summing to 3.1 min.", "r²SCAN relaxation (20 atoms, 36 k-points, 8 steps): 24 s on 16 vCPUs (Intel Xeon).", "r²SCAN relaxation (20 atoms, 24 k-points, 6 steps): 49 s on 4 vCPUs (Intel Xeon).", "r²SCAN single point with band energies (20 atoms, 36 k-points, bands at 55 k-points): 21 s on 16 vCPUs (Intel Xeon).", "r²SCAN single point with band energies (20 atoms, 36 k-points, bands at 8 k-points): 23 s on 4 vCPUs (Intel Xeon).", "r²SCAN+SOC single point with band energies, 2 runs (20 atoms, 24 k-points): 32 s (with a search for the band edges over many further k-points) and 37 s (bands at 14 k-points) on 16 vCPUs (Intel Xeon).", "Together these used 49 vCPU-minutes."]}}